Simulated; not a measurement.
{"formula": "CsRb2AlBi2", "space_group": "Ibam", "property": "spin–orbit splittings at the band edges", "method": {"name": "r²SCAN with spin–orbit coupling", "program": "dft", "known_error": "In our tests on 11 semiconductors with no atom heavier than tellurium, r²SCAN's split-off energies were typically 5% under the measured ones (in Carrier and Wei, arXiv:cond-mat/0403409), while its gaps are usually too narrow, and its spin splittings have had only one test against measurement (Sakano et al., arXiv:1205.3005)."}, "notes": ["The bands, and so the gap, were made self-consistent with spin–orbit coupling, with no atom moved.", "The crystal has an inversion, which with time reversal keeps every level twofold, so no band's spins are split.", "Coordinates of k are in the reciprocal axes of the conventional cell.", "The remaining notes are on the crystal's structure and ground state.", "The ground state's two gaps alone don't show whether spin–orbit coupling has inverted the bands.", "Without spin–orbit coupling, the gap in r²SCAN+rVV10 of a compound of Pb, Bi or Po can be far wider than the real one, as it is in PbTe and Bi₂Te₃.", "With spin–orbit coupling a gap in r²SCAN+rVV10 is usually too narrow, unless the bands are inverted, so it needn't be nearer the real one than the gap without."], "caution": "Some of these results are doubtful; see the notes after them.", "values": {"r²SCAN_gap_without_the_coupling_eV": 0.43, "r²SCAN_gap_with_the_coupling_eV": 0.24, "valence_top_at": "near k = (0.01, 0.01, 0.23)", "conduction_bottom_at": "Γ", "valence_spin_splitting_meV": 0, "valence_spin_splitting_coefficient_α_eV_Å": 0, "conduction_spin_splitting_meV": 0, "conduction_spin_splitting_coefficient_α_eV_Å": 0}, "structure": {"cell": {"a": 9.364, "b": 15.203, "c": 7.467}, "sites": [["Cs", "4a", 0, 0, 0.25], ["Rb", "8j", 0.1898, 0.325, 0], ["Al", "4b", 0.5, 0, 0.25], ["Bi", "8j", 0.1725, 0.5927, 0]], "relaxed_in": "r²SCAN+rVV10", "starting_structure": "a calculated one from the Alexandria database"}, "ground_state": {"method": "r²SCAN+rVV10", "program": "dft", "energy_above_hull_meV_per_atom": 22, "magnetic_order": "none"}, "notes_on_the_results": {"notes": ["In so narrow a gap the coupling may have inverted the bands, which this calculation doesn't check.", "Without the coupling, neither edge is a threefold level that lies clear of the other bands, so no split-off energy is given."]}, "run_times": {"this_property": ["r²SCAN single point, 2 runs (12 atoms): 6 s (3×3×3 k-mesh) and 8 s (75 k-points) on 4 vCPUs (AMD EPYC).", "r²SCAN single point with band energies (12 atoms, 48 k-points, bands at 65 k-points): 8 s on 16 vCPUs (AMD EPYC).", "r²SCAN single point with band energies, 2 runs (12 atoms, 48 k-points): 7 s (bands at 6 k-points) and 9 s (bands at 15 k-points) on 4 vCPUs (AMD EPYC).", "r²SCAN+SOC single point with band energies (12 atoms, 32 k-points, with a search for the band edges over many further k-points): 13 s on 16 vCPUs (AMD EPYC).", "Together these used 7.6 vCPU-minutes."]}}